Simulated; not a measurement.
{"material": "amorphous Si₈₄Zr₁₆ oxynitride with 57% N", "family": "silicate glasses and oxynitrides", "design": {"base": "Si", "second": "Zr", "second_percent": 16, "third": null, "third_percent": 0, "fourth": null, "fourth_percent": 0, "nitrogen": 57}, "nominal_atomic_percent": {"N": 34.7, "O": 26.18, "Si": 32.86, "Zr": 6.26}, "method": "One cell of this glass, which learned potentials quenched from the melt and DFT then relaxed. One cell's values scatter about the glass's. Springs kept the hot anions from pairing. So fast a quench leaves more disorder than a real glass has, and the composition may really crystallise or unmix. VASP then calculated the cells in r²SCAN+rVV10 at one k-point, without spin. A cell counts as relaxed if no force is over 0.15 eV/Å. A learned potential proposes how the ions follow a strain or a field, and directions in which it slides are pinned. That can leave one cell's modulus a fifth too high. The moduli are Voigt's averages, an upper bound. Neighbours are counted within 1.32 times the cation's usual distance to its three nearest anions, and their means are over the cations. The mean bond length averages each kind of bond's median. The formation energy is from the elements' crystals and molecules, whose runs had their own cutoff and k-meshes, with no correction. The electrons' responses are plain r²SCAN's. The spectrum is of independent electrons on a finer mesh, with the empty bands raised by HSE06's shift. Tauc's line is fitted where α is 30,000 to 200,000 per cm, and no gap is given where it ends well below the cells' lowest transitions. The index is at 633 nm, from ε∞ in a finite field, with that spectrum's dispersion.", "check_against_measurements": {"summary": "Against measurements on dense films and bulk glasses of oxides and oxynitrides, this method's mean error, and its root-mean-square error in a change, were: density 1% low and 5% (45 cases); Young's modulus 18% low and 21% (29 cases); index 1% high and 3% (34 cases); dielectric constant κ 3% low and 37% (76 cases); Tauc gap 13% low and 23% (31 cases, and 1 with no value). Over amorphous materials of all sorts, they were 1% high and 2% for 50 bond lengths, and 1% high and 13% for 53 coordination numbers. No formation energy or thermal conductivity was compared.", "properties": {"density": {"bar": "met", "least_change_taken_as_resolved": "12%"}, "Young's modulus": {"bar": "missed, with an error in a change of 21% (23% among films), against a bar of 11% and 64% for predicting no change", "least_change_taken_as_resolved": "26%"}, "refractive index": {"bar": "missed, with an error in a change of 4.1% among films, against a bar of 3.5% and 19% for predicting no change", "least_change_taken_as_resolved": "7%"}, "dielectric constant κ": {"bar": "missed, with an error in a change of 37% (45% among films), against a bar of 15% and 90% for predicting no change", "least_change_taken_as_resolved": "57%"}, "Tauc gap": {"bar": "missed, with an error in a change of 23%, against a bar of 9% and 39% for predicting no change", "least_change_taken_as_resolved": "26%"}, "mean bond length": {"bar": "missed, with an error in a change of 2.7% among films, against a bar of 2% and 22% for predicting no change", "least_change_taken_as_resolved": "4%"}, "mean coordination number": {"bar": "missed, with an error in a change of 13% (15% among films), against a bar of 10% and 69% for predicting no change", "least_change_taken_as_resolved": "17%"}}}, "atoms_in_the_cell": {"N": 34, "O": 25, "Si": 32, "Zr": 6}, "density_g_per_cm3": 3.359, "youngs_modulus_gpa": 174.435, "mean_coordination": 4.263, "mean_bond_length_angstrom": 1.796, "formation_energy_ev_per_atom": -1.884, "static_dielectric_constant": 9.243, "refractive_index": 1.97, "tauc_gap_ev": 4.063, "bulk_modulus_gpa": 118.333, "shear_modulus_gpa": 69.534, "electronic_dielectric_constant": 3.758, "hse06_gap_between_levels_at_gamma_ev": 4.32, "failures": [], "structure_from_the_learned_potential": {"cubic_cell_side_angstrom": 10.479, "positions_angstrom": {"N": [[6.969, 7.135, 7.897], [1.842, 3.618, 4.393], [10.138, 3.091, 5.435], [0.283, 0.629, 0.017], [0.037, 9.778, 7.91], [9.008, 0.082, 3.958], [7.695, 9.606, 9.103], [6.269, 6.662, 5.435], [9.577, 7.454, 8.908], [9.434, 7.707, 3.829], [8.891, 8.583, 0.903], [4.208, 6.985, 8.895], [3.355, 4.73, 6.582], [6.887, 5.635, 2.96], [1.815, 7.165, 2.937], [9.49, 4.485, 2.925], [4.064, 5.368, 3.938], [9.657, 3.421, 0.308], [7.444, 3.577, 4.617], [0.01, 6.278, 0.994], [4.72, 2.12, 7.863], [8.308, 8.805, 6.354], [1.184, 8.343, 0.327], [4.794, 7.409, 2.907], [7.473, 0.537, 1.312], [1.224, 7.099, 7.336], [0.501, 8.751, 5.318], [7.019, 8.951, 3.121], [7.813, 2.813, 7.203], [4.843, 1.484, 0.48], [0.668, 4.888, 8.943], [6.968, 3.373, 1.483], [2.636, 5.755, 0.489], [2.793, 0.152, 0.797]], "O": [[2.291, 1.845, 6.478], [6.429, 1.223, 3.68], [3.851, 1.821, 3.003], [0.057, 1.9, 2.339], [2.614, 9.191, 7.098], [8.185, 5.654, 0.852], [3.448, 4.277, 9.238], [6.133, 8.699, 0.646], [0.503, 5.844, 4.853], [0.774, 9.906, 2.453], [10.467, 2.008, 8.28], [1.702, 3.057, 0.367], [1.028, 0.911, 4.537], [5.478, 5.373, 0.233], [7.591, 4.53, 9.301], [5.463, 8.964, 6.883], [4.622, 3.017, 5.008], [2.345, 0.873, 8.816], [5.679, 4.26, 7.902], [3.118, 7.535, 5.132], [9.278, 5.346, 7.283], [4.633, 9.997, 2.504], [4.477, 10.126, 8.946], [6.941, 2.086, 9.546], [4.517, 0.42, 5.191]], "Si": [[9.298, 9.039, 4.925], [9.616, 4.84, 1.242], [7.7, 9.593, 0.312], [6.95, 4.692, 0.324], [5.626, 6.168, 3.886], [4.075, 5.784, 10.016], [4.095, 3.733, 7.712], [5.567, 8.739, 2.289], [1.587, 6.908, 1.251], [8.466, 2.908, 5.666], [6.715, 8.014, 6.39], [0.653, 0.654, 8.807], [3.342, 6.919, 3.655], [8.914, 8.926, 8.096], [3.981, 0.793, 1.79], [1.059, 8.77, 6.926], [10.038, 7.707, 0.044], [0.055, 0.59, 3.308], [1.259, 2.289, 5.339], [6.362, 2.649, 8.125], [1.247, 9.941, 0.903], [0.007, 6.221, 8.085], [7.673, 4.142, 3.063], [3.425, 4.163, 4.921], [4.926, 1.623, 4.23], [0.218, 4.347, 4.275], [0.574, 7.364, 4.223], [0.285, 2.217, 0.753], [6.551, 1.875, 0.658], [7.493, 0.12, 3.055], [3.656, 0.688, 9.88], [1.884, 4.466, 10.022]], "Zr": [[3.225, 6.866, 6.999], [8.172, 7.273, 2.416], [3.729, 0.398, 6.96], [9.4, 3.606, 8.688], [5.719, 8.452, 8.925], [7.186, 5.42, 7.008]]}}, "structure_relaxed_by_dft": {"cubic_cell_side_angstrom": 10.471, "positions_angstrom": {"N": [[6.951, 7.113, 7.868], [1.836, 3.615, 4.387], [10.125, 3.083, 5.425], [0.276, 0.625, 0.014], [0.039, 9.769, 7.899], [9.0, 0.088, 3.953], [7.688, 9.593, 9.085], [6.263, 6.652, 5.416], [9.569, 7.441, 8.881], [9.425, 7.703, 3.825], [8.875, 8.557, 0.892], [4.196, 6.993, 8.902], [3.343, 4.731, 6.576], [6.878, 5.63, 2.952], [1.81, 7.166, 2.936], [9.476, 4.477, 2.937], [4.047, 5.378, 3.938], [9.655, 3.414, 0.314], [7.428, 3.599, 4.638], [0.009, 6.27, 0.992], [4.71, 2.129, 7.884], [8.289, 8.812, 6.343], [1.182, 8.332, 0.319], [4.784, 7.401, 2.881], [7.473, 0.534, 1.307], [1.242, 7.092, 7.327], [0.493, 8.741, 5.317], [7.017, 8.946, 3.112], [7.803, 2.798, 7.206], [4.836, 1.484, 0.495], [0.672, 4.884, 8.943], [6.968, 3.363, 1.488], [2.636, 5.748, 0.501], [2.784, 0.156, 0.799]], "O": [[2.304, 1.851, 6.47], [6.433, 1.248, 3.654], [3.829, 1.818, 3.026], [0.072, 1.897, 2.341], [2.619, 9.192, 7.093], [8.181, 5.646, 0.859], [3.446, 4.286, 9.23], [6.124, 8.703, 0.64], [0.498, 5.84, 4.845], [0.768, 9.891, 2.454], [10.469, 2.009, 8.262], [1.71, 3.051, 0.376], [1.028, 0.904, 4.547], [5.484, 5.374, 0.23], [7.581, 4.505, 9.296], [5.441, 8.95, 6.877], [4.629, 3.037, 5.002], [2.347, 0.869, 8.812], [5.676, 4.27, 7.876], [3.122, 7.561, 5.126], [9.29, 5.328, 7.27], [4.624, 9.993, 2.51], [4.483, 10.123, 8.942], [6.931, 2.07, 9.547], [4.57, 0.432, 5.211]], "Si": [[9.284, 9.038, 4.921], [9.615, 4.829, 1.256], [7.706, 9.59, 0.3], [6.949, 4.679, 0.329], [5.614, 6.158, 3.876], [4.075, 5.79, 10.026], [4.088, 3.736, 7.704], [5.559, 8.738, 2.282], [1.581, 6.905, 1.253], [8.454, 2.896, 5.67], [6.7, 8.001, 6.374], [0.654, 0.648, 8.798], [3.337, 6.933, 3.653], [8.904, 8.917, 8.074], [3.961, 0.798, 1.802], [1.066, 8.762, 6.918], [10.03, 7.696, 0.026], [0.059, 0.587, 3.312], [1.256, 2.289, 5.338], [6.356, 2.653, 8.134], [1.24, 9.93, 0.9], [0.025, 6.212, 8.069], [7.65, 4.132, 3.065], [3.412, 4.166, 4.917], [4.933, 1.637, 4.231], [0.216, 4.339, 4.272], [0.575, 7.363, 4.218], [0.289, 2.209, 0.752], [6.542, 1.869, 0.67], [7.492, 0.126, 3.044], [3.659, 0.69, 9.883], [1.888, 4.461, 10.025]], "Zr": [[3.244, 6.872, 6.991], [8.163, 7.267, 2.415], [3.735, 0.4, 6.963], [9.401, 3.6, 8.689], [5.719, 8.443, 8.921], [7.196, 5.393, 6.967]]}}, "run_times": ["melt and quench on the learned potential PET-MAD-S 1.6 (with VASP's single points, to correct its pressure), 6 runs (97 to 105 atoms): 6,334 to 7,183 s each on 4 vCPUs (AMD EPYC).", "r²SCAN+rVV10 relaxation in VASP, 6 runs (97 to 105 atoms): 277 to 836 s each on 16 vCPUs (AMD EPYC).", "r²SCAN response to a field in VASP, 4 runs (97 to 100 atoms): 1,134 to 1,876 s each on 16 vCPUs (AMD EPYC).", "r²SCAN+rVV10 force constants in VASP, 4 runs (97 to 100 atoms): 482 to 696 s each on 16 vCPUs (AMD EPYC).", "r²SCAN+rVV10 elastic constants in VASP, 6 runs (97 to 105 atoms): 414 to 999 s each on 16 vCPUs (AMD EPYC).", "HSE06 levels in VASP, 4 runs (97 to 100 atoms): 110 to 177 s each on 16 vCPUs (AMD EPYC).", "r²SCAN optical spectrum in VASP, 4 runs (97 to 100 atoms): 297 to 399 s each on 16 vCPUs (AMD EPYC, Intel Xeon)."]}